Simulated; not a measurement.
{"material": "ZrGa₂ on 6H-SiC(000-1)", "family": "contacts to silicon carbide", "design": {"semiconductor": "6H-SiC", "face": "(000-1)", "contact": "ZrGa2"}, "name": "ZrGa₂ on 6H-SiC(000-1)", "semiconductor": "6H-SiC", "semiconductor_face": "(000-1)", "contact": "ZrGa2", "contact_structure": "relaxed from COD 1522709", "contact_space_group": "Cmmm", "spin": "none, so any magnetic order is left out", "terminating_element": null, "segregated_element": null, "method": "Periodic cells of alternating semiconductor and contact, each with two interfaces and its own orientation of the contact, which takes the strain. The learned potential PET-MAD chose each cell's endings and arrangement. Our DFT code then relaxed all but the semiconductor's middle in r²SCAN (PAW, 480 eV). A barrier joins r²SCAN's Fermi level to the bulk's HSE06 band edges through the electrostatic potential in that middle, with spin–orbit coupling in the valence edge. It is the named face's, and the interface energy is the mean of that face's and the opposite one's. The interface energy is against the bulk semiconductor and the strained contact, whose strain energy is the learned potential's, at the chemical potentials given, which are in the middle of any range that is left free, and against the pure element for any added atoms. That with no reservoir has each cell at the potentials that favour it least, of those that the two crystals allow. A relaxation has settled once its forces are under 0.12 eV/Å and the next step promises under 0.03 eV, or once they are under 0.35 eV/Å and two steps have gained under 0.03 eV.", "check_against_measurements": {"summary": "This method failed its comparison with measurements on such contacts. Against 8 published barriers of cleanly laid or reacted contacts on bare 6H-SiC, it was 0.39 eV off (root mean square), and 0.18 eV too high on average. Seven more, on oxygen-covered 3C-SiC, were 0.71 eV too low. Over all 15, the difference between two contacts was 0.51 eV off, which is worse than the 0.41 eV of predicting none, and had the right sign in only 12 of 23 pairs that differ by 0.2 eV or more. Most compounds, and interface energies, are unchecked. The calculated gaps are 0.11 to 0.14 eV under the measured ones in Hara's thesis (Kyoto University). So these values are this method's, and aren't known to be a real contact's.", "properties": {}}, "notes": ["with one cell, the barrier is that of the arrangement found, and another search could give a different one", "on this polar face the barrier is rough, as the potential's slope in the semiconductor's middle is followed in a straight line to the face", "every interface is clean and at 0 K; the search lets the outer 3 to 4 Å of each crystal mix, which for a reactive metal can take up most or all of the contact, as that may be only 11 Å thick", "the search is short and can miss the lowest arrangement, and the barriers have no image lowering or band bending", "the k-mesh is shifted to leave out the zone's centre, so states at a band's very edge aren't sampled; a negative barrier means that the Fermi level lies in the band, and its size is rough", "VASP supplied the band edges' small steps from the k-mesh to the true extrema, and the spin–orbit shift", "the search could add or remove outer atoms, so the element that meets the contact needn't be the one that usually ends this face"], "electron_barrier_eV": 1.35, "hole_barrier_eV": 1.56, "hse06_band_gap_eV": 2.91, "interface_energy_J_per_m2": 1.97, "interface_energy_with_no_reservoir_J_per_m2": 2.47, "values_are": "means over the cells", "cells_without_a_result": 0, "barrier_standard_error_eV": 0.27, "barrier_standard_error_is": "from the 0.27 eV by which such a contact's cells usually scatter", "chemical_potentials_against_the_elements_eV": {"Si": -0.36, "C": -0.36, "Zr": -0.93, "Ga": -0.46}, "cells": [{"contact_face": "(110)", "contact_strains_percent": [4.3, -1.4], "area_angstrom2": 57.4, "formula": "C63Ga25Si64Zr16", "electron_barrier_eV": 1.35, "hole_barrier_eV": 1.56, "interface_energy_J_per_m2": 1.97, "rough_electron_barrier_at_the_opposite_face_eV": 1.0, "k_mesh": [4, 4, 1], "largest_force_eV_per_angstrom": 0.092, "relaxation_settled": true, "thickest_mixed_layer_angstrom": 0.2, "contact_atoms": 41, "contact_atoms_over_3.6_angstrom_from_the_semiconductors": 26, "structure_from_the_learned_potential": {"lattice_angstrom": [[6.153, 5.329, 0.0], [-7.692, 2.664, 0.0], [-0.657, -0.928, 36.498]], "species": ["Ga", "Ga", "Ga", "Ga", "Zr", "Zr", "Ga", "Ga", "Zr", "Zr", "Si", "Ga", "Si", "Si", "Si", "Si", "Si", "Si", "Si", "C", "C", "C", "C", "C", "C", "C", "Si", "Si", "Si", "Si", "Si", "Si", "Si", "C", "C", "C", "C", "C", "C", "C", "Si", "Si", "Si", "Si", "Si", "Si", "Si", "C", "C", "C", "C", "C", "C", "C", "Si", "Si", "Si", "Si", "Si", "Si", "Si", "C", "C", "C", "C", "C", "C", "C", "Si", "Si", "Si", "Si", "Si", "Si", "Si", "C", "C", "C", "C", "C", "C", "C", "Si", "Si", "Si", "Si", "Si", "Si", "Si", "C", "C", "C", "C", "C", "C", "C", "Si", "Si", "Si", "Si", "Si", "Si", "Si", "C", "C", "C", "C", "C", "C", "C", "Si", "Si", "Si", "Si", "Si", "Si", "Si", "C", "C", "C", "C", "C", "C", "C", "Si", "Si", "Si", "Si", "Si", "Si", "Si", "C", "C", "C", "C", "C", "C", "C", "Zr", "Zr", "Zr", "Ga", "Zr", "Ga", "Ga", "Ga", "Ga", "Ga", "Zr", "Zr", "Ga", "Ga", "Zr", "Zr", "Ga", "Ga", "Ga", "Ga", "Ga", "Ga", "Zr", "Zr", "Ga", "Ga", "Zr", "Zr", "Ga", "Ga"], "cartesian_positions_angstrom": [[-0.433, 6.024, -15.28], [3.6, 4.617, -15.156], [0.906, 3.183, -14.718], [-2.993, 4.582, -14.634], [-1.868, 1.722, -13.98], [-5.709, 2.909, -13.904], [1.876, 5.949, -13.14], [-2.101, 7.256, -12.986], [-0.585, 4.716, -12.915], [3.0, 3.406, -12.659], [0.45, 2.025, -12.571], [-3.151, 3.652, -12.312], [-0.013, 7.083, -10.49], [1.47, 4.468, -10.465], [4.638, 4.454, -10.448], [-3.058, 1.792, -10.4], [-4.611, 4.391, -10.341], [0.031, 1.801, -10.329], [-1.552, 4.446, -10.325], [3.055, 3.558, -9.892], [1.542, 6.234, -9.808], [-1.529, 0.894, -9.79], [-1.545, 6.235, -9.757], [-6.146, 3.511, -9.751], [-0.005, 3.569, -9.709], [-3.073, 3.542, -9.682], [3.071, 3.555, -7.916], [1.536, 6.227, -7.892], [-1.539, 0.893, -7.876], [-1.536, 6.23, -7.867], [-6.149, 3.534, -7.858], [0.0, 3.562, -7.839], [-3.077, 3.545, -7.817], [3.073, 5.325, -7.285], [1.55, 2.661, -7.268], [-3.084, 5.341, -7.266], [-0.005, 0.006, -7.249], [0.003, 5.342, -7.248], [-1.533, 2.661, -7.233], [-4.615, 2.655, -7.233], [-4.616, 2.66, -5.341], [-3.079, 5.336, -5.355], [-1.534, 2.662, -5.34], [0.002, 5.335, -5.35], [-0.001, 0.003, -5.349], [1.547, 2.665, -5.356], [3.075, 5.326, -5.363], [-6.153, 3.554, -4.723], [3.078, 3.555, -4.725], [-3.076, 3.556, -4.724], [-1.539, 6.22, -4.724], [-1.542, 0.885, -4.723], [0.006, 3.554, -4.726], [1.542, 6.214, -4.721], [-6.153, 3.553, -2.831], [3.077, 3.553, -2.831], [-3.077, 3.553, -2.831], [-1.538, 6.217, -2.831], [-1.538, 0.888, -2.831], [0.0, 3.553, -2.831], [1.538, 6.217, -2.831], [0.0, 1.776, -2.204], [1.538, 4.441, -2.204], [-4.615, 4.441, -2.204], [4.615, 4.441, -2.204], [-3.077, 1.776, -2.204], [-1.538, 4.441, -2.204], [0.0, 7.105, -2.204], [0.0, 1.776, -0.317], [1.538, 4.441, -0.317], [-4.615, 4.441, -0.317], [4.615, 4.441, -0.317], [-3.077, 1.776, -0.317], [-1.538, 4.441, -0.317], [0.0, 7.105, -0.317], [-4.615, 2.664, 0.307], [-3.077, 5.329, 0.307], [-1.538, 2.664, 0.307], [0.0, 5.329, 0.307], [0.0, 0.0, 0.307], [1.538, 2.664, 0.307], [3.077, 5.329, 0.307], [-4.615, 2.664, 2.2], [-3.077, 5.329, 2.2], [-1.538, 2.664, 2.2], [0.0, 5.329, 2.2], [0.0, 0.0, 2.2], [1.538, 2.664, 2.2], [3.077, 5.329, 2.2], [0.0, 1.776, 2.831], [1.538, 4.441, 2.831], [-4.615, 4.441, 2.831], [4.615, 4.441, 2.831], [-3.077, 1.776, 2.831], [-1.538, 4.441, 2.831], [0.0, 7.105, 2.831], [0.001, 1.774, 4.718], [1.54, 4.442, 4.72], [-4.619, 4.439, 4.721], [4.616, 4.434, 4.72], [-3.077, 1.774, 4.717], [-1.538, 4.438, 4.719], [0.0, 7.105, 4.721], [-6.156, 3.551, 5.355], [3.074, 3.55, 5.355], [-3.081, 3.55, 5.34], [-1.534, 6.214, 5.352], [-1.537, 0.881, 5.337], [0.004, 3.553, 5.343], [1.538, 6.219, 5.352], [-1.535, 0.878, 7.219], [-3.084, 3.546, 7.223], [0.007, 3.547, 7.228], [-1.527, 6.214, 7.241], [1.539, 6.228, 7.242], [3.068, 3.548, 7.244], [-6.164, 3.549, 7.249], [-1.538, 2.657, 7.801], [-3.066, 5.321, 7.839], [3.075, 5.337, 7.854], [6.144, 5.319, 7.871], [0.015, 5.32, 7.869], [1.528, 2.654, 7.881], [-4.626, 2.676, 7.877], [-1.529, 2.626, 9.678], [-3.083, 5.336, 9.712], [3.081, 5.326, 9.747], [0.079, 5.31, 9.774], [6.111, 5.313, 9.79], [1.519, 2.644, 9.798], [-4.611, 2.719, 9.799], [3.08, 3.544, 10.297], [-3.03, 3.528, 10.361], [-1.496, 6.203, 10.402], [-1.541, 0.908, 10.406], [-0.04, 3.516, 10.411], [1.571, 6.269, 10.433], [-6.212, 3.534, 10.463], [-1.677, 4.5, 11.908], [-2.977, 1.408, 12.182], [0.007, 7.126, 12.208], [3.211, 3.542, 12.283], [0.227, 1.898, 12.363], [0.936, 4.599, 13.053], [-4.645, 3.841, 13.354], [5.356, 4.93, 13.758], [-1.922, 3.013, 14.023], [1.671, 6.599, 14.524], [2.92, 3.844, 14.987], [-0.93, 5.361, 15.082], [0.344, 2.81, 15.407], [-3.488, 4.095, 15.796], [-6.143, 3.048, 15.977], [-2.108, 1.491, 16.186], [1.338, 5.507, 16.816], [-2.54, 6.858, 16.771], [2.352, 2.672, 17.439], [-1.261, 3.916, 17.443], [-0.176, 1.075, 18.152], [-4.087, 2.448, 18.054], [3.267, 4.998, 18.821], [-0.532, 6.318, 18.778], [-3.096, 5.208, 19.242], [0.745, 3.87, 19.415], [-5.604, 4.073, 19.869], [-1.826, 2.741, 19.866], [1.693, 6.704, 20.567], [5.583, 5.311, 20.544]]}, "structure_relaxed_in_r2scan": {"lattice_angstrom": [[6.153, 5.329, 0.0], [-7.692, 2.664, 0.0], [-0.606, -0.835, 36.54]], "species": ["Ga", "Ga", "Ga", "Ga", "Zr", "Zr", "Ga", "Ga", "Zr", "Zr", "Si", "Ga", "Si", "Si", "Si", "Si", "Si", "Si", "Si", "C", "C", "C", "C", "C", "C", "C", "Si", "Si", "Si", "Si", "Si", "Si", "Si", "C", "C", "C", "C", "C", "C", "C", "Si", "Si", "Si", "Si", "Si", "Si", "Si", "C", "C", "C", "C", "C", "C", "C", "Si", "Si", "Si", "Si", "Si", "Si", "Si", "C", "C", "C", "C", "C", "C", "C", "Si", "Si", "Si", "Si", "Si", "Si", "Si", "C", "C", "C", "C", "C", "C", "C", "Si", "Si", "Si", "Si", "Si", "Si", "Si", "C", "C", "C", "C", "C", "C", "C", "Si", "Si", "Si", "Si", "Si", "Si", "Si", "C", "C", "C", "C", "C", "C", "C", "Si", "Si", "Si", "Si", "Si", "Si", "Si", "C", "C", "C", "C", "C", "C", "C", "Si", "Si", "Si", "Si", "Si", "Si", "Si", "C", "C", "C", "C", "C", "C", "C", "Zr", "Zr", "Zr", "Ga", "Zr", "Ga", "Ga", "Ga", "Ga", "Ga", "Zr", "Zr", "Ga", "Ga", "Zr", "Zr", "Ga", "Ga", "Ga", "Ga", "Ga", "Ga", "Zr", "Zr", "Ga", "Ga", "Zr", "Zr", "Ga", "Ga"], "cartesian_positions_angstrom": [[-0.413, 5.961, -15.341], [3.628, 4.522, -15.226], [0.928, 3.109, -14.752], [-3.0, 4.503, -14.619], [-1.804, 1.631, -14.046], [-5.758, 2.854, -13.972], [1.881, 5.882, -13.336], [-2.125, 7.164, -13.027], [-0.604, 4.661, -12.94], [2.993, 3.34, -12.641], [0.485, 2.025, -12.584], [-3.304, 3.381, -12.374], [-0.03, 7.063, -10.481], [1.47, 4.446, -10.47], [4.64, 4.439, -10.453], [-3.073, 1.808, -10.385], [-4.59, 4.355, -10.348], [0.036, 1.798, -10.334], [-1.556, 4.435, -10.368], [3.063, 3.536, -9.89], [1.537, 6.215, -9.816], [-1.533, 0.89, -9.814], [-1.56, 6.22, -9.744], [-6.145, 3.507, -9.758], [-0.003, 3.555, -9.699], [-3.059, 3.546, -9.645], [3.072, 3.547, -7.918], [1.536, 6.219, -7.9], [-1.536, 0.889, -7.89], [-1.545, 6.224, -7.868], [-6.145, 3.53, -7.868], [0.002, 3.56, -7.84], [-3.069, 3.55, -7.807], [3.076, 5.32, -7.285], [1.55, 2.657, -7.262], [-3.086, 5.341, -7.244], [-0.004, 0.002, -7.246], [0.001, 5.34, -7.244], [-1.53, 2.654, -7.226], [-4.613, 2.651, -7.231], [-4.616, 2.657, -5.345], [-3.081, 5.338, -5.348], [-1.534, 2.66, -5.342], [0.002, 5.334, -5.351], [-0.001, 0.004, -5.352], [1.547, 2.664, -5.357], [3.076, 5.325, -5.365], [-6.152, 3.553, -4.72], [3.076, 3.555, -4.721], [-3.076, 3.555, -4.721], [-1.538, 6.22, -4.721], [-1.541, 0.884, -4.721], [0.005, 3.552, -4.723], [1.542, 6.213, -4.72], [-6.153, 3.553, -2.831], [3.077, 3.553, -2.831], [-3.077, 3.553, -2.831], [-1.538, 6.217, -2.831], [-1.538, 0.888, -2.831], [0.0, 3.553, -2.831], [1.538, 6.217, -2.831], [0.0, 1.776, -2.204], [1.538, 4.441, -2.204], [-4.615, 4.441, -2.204], [4.615, 4.441, -2.204], [-3.077, 1.776, -2.204], [-1.538, 4.441, -2.204], [0.0, 7.105, -2.204], [0.0, 1.776, -0.317], [1.538, 4.441, -0.317], [-4.615, 4.441, -0.317], [4.615, 4.441, -0.317], [-3.077, 1.776, -0.317], [-1.538, 4.441, -0.317], [0.0, 7.105, -0.317], [-4.615, 2.664, 0.307], [-3.077, 5.329, 0.307], [-1.538, 2.664, 0.307], [0.0, 5.329, 0.307], [0.0, 0.0, 0.307], [1.538, 2.664, 0.307], [3.077, 5.329, 0.307], [-4.615, 2.664, 2.2], [-3.077, 5.329, 2.2], [-1.538, 2.664, 2.2], [0.0, 5.329, 2.2], [0.0, 0.0, 2.2], [1.538, 2.664, 2.2], [3.077, 5.329, 2.2], [0.0, 1.776, 2.831], [1.538, 4.441, 2.831], [-4.615, 4.441, 2.831], [4.615, 4.441, 2.831], [-3.077, 1.776, 2.831], [-1.538, 4.441, 2.831], [0.0, 7.105, 2.831], [-0.0, 1.777, 4.719], [1.538, 4.445, 4.721], [-4.621, 4.441, 4.721], [4.616, 4.438, 4.721], [-3.078, 1.776, 4.72], [-1.539, 4.44, 4.721], [-0.001, 7.107, 4.721], [-6.158, 3.552, 5.353], [3.073, 3.553, 5.352], [-3.084, 3.553, 5.343], [-1.535, 6.216, 5.351], [-1.538, 0.884, 5.34], [0.002, 3.557, 5.344], [1.536, 6.222, 5.354], [-1.536, 0.885, 7.225], [-3.083, 3.548, 7.231], [0.002, 3.551, 7.232], [-1.526, 6.217, 7.244], [1.533, 6.232, 7.248], [3.066, 3.552, 7.243], [-6.166, 3.55, 7.247], [-1.538, 2.662, 7.816], [-3.066, 5.328, 7.838], [3.072, 5.343, 7.849], [6.143, 5.32, 7.873], [0.012, 5.323, 7.883], [1.524, 2.656, 7.873], [-4.628, 2.68, 7.882], [-1.53, 2.642, 9.697], [-3.088, 5.337, 9.712], [3.077, 5.316, 9.736], [0.055, 5.307, 9.797], [6.119, 5.325, 9.787], [1.517, 2.646, 9.784], [-4.615, 2.711, 9.803], [3.075, 3.542, 10.286], [-3.034, 3.537, 10.363], [-1.508, 6.21, 10.424], [-1.543, 0.907, 10.393], [-0.038, 3.518, 10.426], [1.564, 6.262, 10.434], [-6.209, 3.543, 10.464], [-1.773, 4.546, 11.989], [-2.943, 1.366, 12.178], [-0.01, 7.128, 12.226], [3.211, 3.587, 12.263], [0.332, 1.967, 12.426], [0.957, 4.637, 13.021], [-4.575, 3.816, 13.401], [5.452, 4.952, 13.913], [-1.863, 2.946, 14.028], [1.719, 6.589, 14.526], [2.906, 3.761, 14.892], [-0.822, 5.272, 15.097], [0.38, 2.694, 15.466], [-3.397, 4.103, 15.801], [-6.034, 2.988, 16.027], [-2.107, 1.481, 16.201], [1.405, 5.449, 16.828], [-2.506, 6.834, 16.703], [2.423, 2.677, 17.448], [-1.194, 3.889, 17.491], [-0.106, 1.116, 18.145], [-4.016, 2.426, 18.11], [3.357, 5.004, 18.819], [-0.489, 6.334, 18.769], [-3.036, 5.207, 19.271], [0.82, 3.888, 19.44], [-5.554, 4.051, 19.871], [-1.773, 2.742, 19.922], [1.745, 6.678, 20.571], [5.609, 5.296, 20.537]]}}], "notes_on_the_results": {"notes": ["the search could add or remove atoms at the chemical potentials given, as if from a reservoir, and the interface energy includes what that gained; had the two crystals been their only source, with pure elements left over, the same cells would give 2.47 J/m², or less if those elements reacted in turn"]}, "run_times": ["structure search with the learned potential PET-MAD (168 atoms): 693 s on 16 vCPUs (AMD EPYC).", "r²SCAN relaxation in our DFT code (168 atoms): 150 s on 16 vCPUs (AMD EPYC).", "r²SCAN single point in our DFT code (168 atoms): 407 s on 16 vCPUs (AMD EPYC)."]}